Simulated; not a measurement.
{"formula": "Zn2Ge3O8", "space_group": "P4_332", "property": "vacancy", "of": {"defect": "Ge vacancy", "charge": 0}, "method": {"name": "r²SCAN supercell, relaxed in a fixed cell", "program": "dft", "known_error": "In 25 pure metals the vacancy's energy was 0.3 eV from the measured one on average and up to 1.1 eV off, and five vacancies other than O's in compounds with a gap were 0.2 to 1.1 eV too low; no alloy or metallic compound was checked, and of magnetic compounds only two oxides, whose O vacancies were 0.3 and 0.9 eV too high."}, "notes": ["It is in a supercell of 104 atoms that repeats every 11.6 Å.", "In the compound the chemical potential of Ge is at most its element's, and wherever it is lower, the vacancy costs less by as much.", "Only the neutral defect was calculated, though in a crystal with a gap a charged one may cost less.", "The remaining notes are on the crystal's structure and ground state.", "The gap in r²SCAN is typically 20 to 30% too narrow, by our tests."], "values": {"formation_energy_with_its_atom_put_in_its_element_eV": 9.48, "the_same_with_no_atom_moved_eV": 12.04, "element_as": "Ge (space group Fd-3m)", "change_of_net_moment_muB": 2.0}, "structure": {"cell": {"a": 8.217}, "sites": [["Zn", "8c", 0.0026, 0.0026, 0.0026], ["Ge", "12d", 0.125, 0.3714, 0.8786], ["O", "8c", 0.3877, 0.3877, 0.3877], ["O", "24e", 0.0986, 0.1394, 0.3959]], "relaxed_in": "r²SCAN", "starting_structure": "a calculated one from the Materials Project"}, "ground_state": {"method": "r²SCAN", "program": "dft", "energy_above_hull_meV_per_atom": 5, "magnetic_order": "none"}, "notes_on_the_results": {"notes": ["Relaxing moves the nearest atoms: 6 O by between 0.55 Å inwards and 0.27 Å outwards. That counts only the distance from the site, and the whole move is up to 1.26 Å. The distances that shorten by 0.4 Å or more, to under 3.6 Å, are 1 O–O from 2.85 to 1.22 Å, 2 O–Zn from 3.21 to 2.78 Å, 1 O–Zn from 3.51 to 2.89 Å, 1 Ge–O from 4.34 to 3.49 Å, 1 O–O from 3.24 to 2.78 Å, 1 O–O from 3.34 to 2.93 Å and 1 more, which may include new bonds.", "The crystal's gap in r²SCAN is 3.35 eV, and the vacancy leaves 8.0 electrons in it, about 0.7 eV above the valence band (from 0.5 to 1.0 eV in this cell), and 1.0 empty states in it, about 2.0 eV above the valence band, and 1.0 empty states in it, about 2.5 eV above the valence band.", "A learned potential (PET-OMat) gave DFT its first guess. It also pushed the atoms around this vacancy to look for other minima, and found five low ones, of which DFT took the two lowest. None of those led DFT to a clearly lower form. Six further starting structures for DFT had a new bond or two between the vacancy's anions. Those gave no clearly lower form. Each guess in which two O had paired was also relaxed with spin on them from its first step. That gave the lowest form. Such a search can miss a still lower form. Also relaxed: the same site from a pushed guess, 0.27 eV higher (its largest move is O's 1.74 Å, its shortest new contact is O–O at 1.43 Å and its highest filled level lies about 1.0 eV above the valence band); the same site from another pushed guess, 1.21 eV higher (its largest move is O's 1.52 Å, its shortest new contact is O–O at 1.41 Å and its highest filled level lies about 1.5 eV above the valence band); the same site from a starting structure with spin from the first step on a guess's pair of O, 1.29 eV higher (its largest move is O's 1.00 Å, its shortest new contact is O–O at 1.33 Å and its highest filled level lies about 1.0 eV above the valence band); the same site from the undistorted crystal, 1.60 eV higher; the same site from a starting structure with bonded anions, 1.84 eV higher; the same site from a starting structure with bonded anions, 2.16 eV higher; the same site from a starting structure with bonded anions, 2.34 eV higher; the same site from a starting structure with bonded anions, 5.37 eV higher. Part of that comparison is only on the relaxation's coarser k-points."]}, "run_times": {"this_property": ["The learned potential PET-OMat, relaxations of a supercell with a vacancy (103 atoms, 1 defect position): 86 s on 16 vCPUs (AMD EPYC).", "r²SCAN relaxation in a fixed cell, 16 runs (2×2×2 k-mesh): from 56 s (103 atoms, 6 steps) to 18 min (103 atoms, spin-polarised, 11 steps) on 16 vCPUs, summing to 75 min.", "r²SCAN single point, 22 runs (103 atoms): from 35 s (2×2×2 k-mesh) to 2.4 min (16 k-points, spin-polarised) on 16 vCPUs, summing to 27 min.", "r²SCAN single point, 7 runs: from 24 s (52 atoms, 16 k-points) to 15 min (103 atoms, 2×2×2 k-mesh, spin-polarised) on 4 vCPUs, summing to 41 min.", "Together these used 30 vCPU-hours.", "Its runs, timed or not, include those on the perfect crystal, but not any shared ones behind its element's energy."]}}